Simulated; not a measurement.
{"formula": "Na6Si3OS8", "space_group": "P2_1/c", "property": "relaxed structure and ground state", "method": {"name": "r²SCAN+D3", "program": "dft", "in_general": "The crystal is relaxed with density functional theory in a plane-wave PAW code, using r²SCAN+D3, with spin. That is r²SCAN, a meta-GGA functional, with the D3(BJ) correction for dispersion forces. DFT starts from a learned potential's guess (PET-MAD or PET-OMat) where that lies near the starting structure, and from the starting structure too where the guess goes far. A few collinear magnetic orders are tried wherever a moment survives, and the relaxation keeps the starting symmetry unless such an order lowers it. All this is at 0 K, for perfectly ordered crystals, without zero-point energy, spin–orbit coupling or a Hubbard U. D3 adds an attraction between pairs of atoms, whose strength goes by their elements and their numbers of neighbours. It is used with Becke–Johnson damping and without its three-body term. D4 has one, but its pair terms differ too, since they depend on charges and have other fitted numbers. In the binding between layers, chains or molecules, that difference outweighed the triples in about half of 38 crystals that we compared. For some elements the pairs' strength can change abruptly with the number of neighbours, which put steps of up to 75 meV per atom in the energies of their measured crystals as we scaled the cells. Such steps turned up with Cr, Mn, Fe, Co, Ni, Ge, Mo, Tc, Ru, Pd, In, Sn, W, Re, Tl and Pb, though seldom with some of them."}, "values": {"volume_Å3_per_atom": 21.12, "density_g_per_cm3": 2.16, "formation_energy_eV_per_atom": -1.397, "band_gap_eV": 4.16, "least_direct_gap_eV": 4.16, "magnetic_order": "none"}, "structure": {"cell": {"a": 6.719, "b": 14.193, "c": 17.273, "beta": 112.64}, "sites": [["Na", "4e", 0.0095, 0.075, 0.091], ["Na", "4e", 0.0679, 0.6494, 0.8599], ["Na", "4e", 0.1078, 0.1886, 0.3297], ["Na", "4e", 0.2781, 0.0615, 0.5298], ["Na", "4e", 0.3461, 0.5043, 0.2916], ["Na", "4e", 0.4574, 0.1693, 0.9875], ["Si", "4e", 0.1953, 0.643, 0.6511], ["Si", "4e", 0.306, 0.6439, 0.1243], ["Si", "4e", 0.4826, 0.2334, 0.1736], ["O", "4e", 0.1899, 0.744, 0.1293], ["S", "4e", 0.0839, 0.5392, 0.122], ["S", "4e", 0.1003, 0.1128, 0.8418], ["S", "4e", 0.2, 0.2468, 0.0681], ["S", "4e", 0.245, 0.6781, 0.3409], ["S", "4e", 0.2894, 0.5584, 0.5729], ["S", "4e", 0.4048, 0.1413, 0.2591], ["S", "4e", 0.4209, 0.6368, 0.0291], ["S", "4e", 0.4455, 0.6259, 0.7769]], "relaxed_in": "r²SCAN+D3", "starting_structure": "a measured one from the Crystallography Open Database", "before_relaxation": {"space_group": "P2_1/c", "cell": {"a": 6.801, "b": 14.341, "c": 17.514, "beta": 112.29}, "sites": [["Na", "4e", 0.0116, 0.0765, 0.0881], ["Na", "4e", 0.0699, 0.6512, 0.8616], ["Na", "4e", 0.1075, 0.186, 0.327], ["Na", "4e", 0.2742, 0.0625, 0.5278], ["Na", "4e", 0.3455, 0.5009, 0.2918], ["Na", "4e", 0.4573, 0.1704, 0.9873], ["Si", "4e", 0.1939, 0.6462, 0.6509], ["Si", "4e", 0.3045, 0.6436, 0.1243], ["Si", "4e", 0.4916, 0.2331, 0.1772], ["O", "4e", 0.186, 0.7423, 0.1277], ["S", "4e", 0.0889, 0.539, 0.1229], ["S", "4e", 0.0972, 0.1156, 0.8424], ["S", "4e", 0.2138, 0.2475, 0.0738], ["S", "4e", 0.2456, 0.6774, 0.3407], ["S", "4e", 0.2883, 0.5613, 0.5746], ["S", "4e", 0.4139, 0.1415, 0.2609], ["S", "4e", 0.4199, 0.6358, 0.0308], ["S", "4e", 0.4365, 0.6293, 0.7738]]}}, "measured": ["The calculation began from the structure of COD 7044187 (Wu et al., Dalton Trans., 2017, doi:10.1039/C7DT03125D)."], "notes_on_the_results": {"notes": ["Relaxed Na₆Si₃OS₈: space group P2_1/c, 72 atoms in the primitive cell, 21.12 Å³ per atom, 2.16 g/cm³", "Neighbours: Na1 and Na4 have 6 S at 2.77 to 3.27 Å [NaS₆ octahedron, uneven bonds, angles 65 to 102°]. Na2 has 6 S at 2.80 to 3.38 Å [1 more S at 3.88 Å]. Na3 has 1 O at 2.49 Å, 5 S at 2.77 to 3.25 Å and 2 Si at 3.23 and 3.24 Å. Na5 has 6 S at 2.71 to 2.91 Å [NaS₆ octahedron, angles 74 to 105°]. Na6 has 5 S at 2.80 to 2.92 Å [distorted NaS₅ square pyramid]. Si1 and Si2 have 1 O at 1.64 Å and 3 S at 2.07 to 2.20 Å [SiOS₃ tetrahedron, angles 104 to 117°]. Si3 has 4 S at 2.07 to 2.18 Å [SiS₄ tetrahedron, angles 105 to 118°]. O has 2 Si at 1.64 Å (153° apart) and 1 Na at 2.49 Å. S1, S2, S4 and S7 have 1 Si at 2.07 to 2.10 Å and 5 Na at 2.71 to 3.26 Å. S3 and S5 have 1 Si at 2.07 to 2.08 Å and 4 Na at 2.77 to 2.95 Å. S6 has 2 Si at 2.18 and 2.20 Å (105° apart) and 3 Na (1 at 2.79, 1 at 2.91 and 1 at 3.23 Å). S8 has 2 Si at 2.15 and 2.19 Å (105° apart) and 3 Na (1 at 2.84, 1 at 3.27 and 1 at 3.38 Å). The shortest Si–Si distance is 3.19 Å and Na–Na 3.48 Å.", "Formation energy: −1.397 eV per atom, from bcc Na (space group Im-3m), Si (space group Fd-3m), O₂ molecules and orthorhombic S₈ (space group Fddd).", "Magnetism: no moments survive from a start with parallel spins.", "Band gap (r²SCAN+D3): 4.16 eV, direct, at the zone-boundary point k = (0.5, 0, 0). Here k is in the reciprocal axes of the conventional cell."]}, "run_times": {"this_calculation": ["The learned potential PET-MAD, first guess at the structure, which DFT may not use (72 atoms): 26 s on 4 vCPUs (AMD EPYC).", "r²SCAN+D3 single point, 2 runs (72 atoms): 32 s (8 k-points, spin-polarised) and 60 s (36 k-points) on 16 vCPUs (AMD EPYC).", "r²SCAN+D3 relaxation (72 atoms, 8 k-points, 8 steps): 34 s on 16 vCPUs (AMD EPYC).", "r²SCAN+D3 single point with band energies, 3 runs (72 atoms, 8 k-points): from 33 s (bands at 15 k-points) to 80 s (bands at 31 k-points) on 16 vCPUs, summing to 2.6 min.", "s-dftd3, D3 dispersion energies at several volumes (72 atoms): 2 s on 4 vCPUs (AMD EPYC).", "Together these used 77 vCPU-minutes."]}}